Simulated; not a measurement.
{"formula": "CaZr(BO3)2", "space_group": "R-3", "property": "lattice thermal conductivity", "of": {"temperature_K": 300}, "method": {"name": "the phonons' Boltzmann equation with three-phonon, four-phonon and isotope scattering, and wave-like tunnelling between branches, on forces from r²SCAN", "program": "The DFT code, phono3py 4.13 and FourPhonon 1.3, with our own scripts for the force constants", "known_error": "In our test of r²SCAN near 300 K on 44 crystals that are bonded in three dimensions, it lay typically 13% above single crystals' measured values and 50% above polycrystals', and one in ten was off by a factor of 2."}, "notes": ["The crystal is taken as perfectly ordered, and any mixing of its elements on one kind of site, as in a solid solution, would usually lower the conductivity, and greatly if their masses differ widely.", "The conductivity is a mean over directions, for the perfect lattice as it is at 0 K, whether or not that survives to this temperature.", "The force constants were fitted to the forces in 142 randomly displaced supercells, with Born charges found by perturbation theory with r²SCAN.", "The strongest bonds set the cubic forces' share, which says little of a loosely held atom.", "The carriers' medians are weighted by the heat that each mode carries, and that of the free path needn't be the product of the other two. These medians follow whichever modes still carry the heat, so more scattering can raise them.", "Branches are counted from the lowest at each wavevector.", "The phonons' mesh has 1,089 wavevectors, and a listed mode's share of the heat is that of all its equivalent wavevectors together. The modes nearest Γ also stand for the longer waves that the mesh misses, so their shares, and those of the lowest frequencies, depend on the mesh.", "Tunnelling between branches is in the conductivity, and is left out of the shares of the heat and of the medians.", "Wavevectors q are in the reciprocal axes of the conventional cell.", "The remaining notes are on the crystal's structure and ground state.", "The gap in r²SCAN is typically 20 to 30% too narrow, by our tests."], "values": {"conductivity_W_per_m_K": 7.0, "conductivity_by_axis_W_per_m_K": {"a": 7.9, "b": 7.9, "c": 5.1}, "isotopically_pure_conductivity_W_per_m_K": 7.1, "conductivity_in_100_nm_grains_W_per_m_K": 5.0, "conductivity_by_axis_within_one_100_nm_grain_W_per_m_K": {"a": 5.8, "b": 5.8, "c": 3.5}, "frequency_below_which_heat_is_carried_in_100_nm_grains_cm-1": {"50%": 101, "90%": 224}, "percent_of_heat_by_the_lowest_three_branches_in_100_nm_grains": 73, "lattice_thermal_diffusivity_mm2_per_s": 3.0, "isochoric_heat_capacity_MJ_per_m3_K": 2.35, "heat_carriers": {"median_free_path_nm": 23, "median_speed_km_per_s": 3.4, "median_lifetime_ps": 5.9, "percent_of_heat_capacity_that_carries_half_the_heat": 1.4}, "frequency_below_which_heat_is_carried_cm-1": {"50%": 82, "90%": 207}, "percent_of_heat_by_frequency_cm-1": {"0 to 25": 3, "25 to 50": 20, "50 to 75": 23, "75 to 100": 15, "100 to 125": 12, "125 to 150": 6, "150 to 175": 4, "175 to 200": 4, "200 to 225": 5, "225 to 250": 3, "over 250": 5}, "percent_of_heat_by_branch": {"1": 26, "2": 30, "3": 23, "4": 3, "5": 1, "6": 2, "7 to 30": 13}, "modes_that_carry_the_most_heat": [{"branch": 3, "at": "q = (1/11, 0, 0)", "equivalent_wavevectors": 6, "frequency_cm-1": 59, "speed_km_per_s": 8.2, "lifetime_ps": 15, "percent_of_heat": 5.3}, {"branch": 2, "at": "q = (1/11, 0, 0)", "equivalent_wavevectors": 6, "frequency_cm-1": 34, "speed_km_per_s": 4.9, "lifetime_ps": 36, "percent_of_heat": 4.6}, {"branch": 2, "at": "q = (1/11, 0, 1/3)", "equivalent_wavevectors": 6, "frequency_cm-1": 36, "speed_km_per_s": 3.6, "lifetime_ps": 52, "percent_of_heat": 3.1}, {"branch": 1, "at": "q = (0, 1/11, 1/3)", "equivalent_wavevectors": 6, "frequency_cm-1": 39, "speed_km_per_s": 3.9, "lifetime_ps": 42, "percent_of_heat": 3.0}, {"branch": 3, "at": "q = (0, 0, 1/3)", "equivalent_wavevectors": 2, "frequency_cm-1": 43, "speed_km_per_s": 6.1, "lifetime_ps": 40, "percent_of_heat": 2.8}, {"branch": 1, "at": "q = (1/11, 0, 1/3)", "equivalent_wavevectors": 6, "frequency_cm-1": 34, "speed_km_per_s": 3.7, "lifetime_ps": 35, "percent_of_heat": 2.2}, {"branch": 1, "at": "q = (1/11, 0, 0)", "equivalent_wavevectors": 6, "frequency_cm-1": 25, "speed_km_per_s": 3.6, "lifetime_ps": 30, "percent_of_heat": 2.1}, {"branch": 3, "at": "q = (0, 1/11, 1/3)", "equivalent_wavevectors": 6, "frequency_cm-1": 66, "speed_km_per_s": 6.6, "lifetime_ps": 8.8, "percent_of_heat": 1.8}], "heat_capacity_weighted_anharmonic_linewidth_percent_of_frequency": 1.7, "cubic_forces_at_classical_thermal_displacements_percent_of_harmonic": 14, "four_phonon_percent_of_heat_carrying_phonons_scattering": 5, "tunnelling_percent_of_conductivity": 4}, "structure": {"cell": {"a": 4.938, "c": 16.123}, "sites": [["Ca", "3a", 0, 0, 0], ["Zr", "3b", 0, 0, 0.5], ["B", "6c", 0, 0, 0.2436], ["O", "18f", 0.0331, 0.2937, 0.2441]], "relaxed_in": "r²SCAN", "starting_structure": "a calculated one, made by putting other elements into a structure from the Materials Project or the Crystallography Open Database and relaxing it with the learned potential PET-OMat"}, "ground_state": {"method": "r²SCAN", "program": "dft", "energy_above_hull_meV_per_atom": 9, "magnetic_order": "none"}, "notes_on_the_results": {"notes": ["The conductivity would be 6% higher without four-phonon scattering, and unchanged in the relaxation-time approximation.", "Our own correction for the longest sound waves, which phono3py's mesh samples poorly, gives 12% of the conductivity.", "The grains' walls are taken to scatter every phonon. The conductivity in grains includes 0.30 W/(m K) of tunnelling, which was calculated again with the walls' scattering added to the modes' widths. The values by axis within one grain include tunnelling.", "Tunnelling isn't calculated again for the mean values without four-phonon scattering and with one isotope of each element, but is held at 0.30 W/(m K).", "By the fitted force constants, the lowest optical mode at Γ is 157 cm⁻¹, with 49% of its kinetic energy on O, 34% on Ca and 15% on Zr; and the lowest mode of the waves that double the cell, at q = (0, 1/2, 1), is 70 cm⁻¹, moving the atoms mostly perpendicular to c, with 37% of its kinetic energy on Zr, 30% on O and 29% on Ca. A mode can be low because its atoms are heavy, so these shares needn't show which atom is held most loosely.", "A separate calculation of its harmonic spectrum, by frozen waves, found no imaginary mode at its own wavevectors."]}, "run_times": {"this_property": ["Drawing of randomly displaced supercells: 2 s on 4 vCPUs (AMD EPYC).", "r²SCAN single point, 142 runs: from 5 s (30 atoms, 6 k-points) to 20 s (50 atoms, 2×2×2 k-mesh) on 4 vCPUs (AMD EPYC), summing to 30 min.", "r²SCAN single point, 4 runs (50 atoms, 12 k-points): 8 to 11 s each on 16 vCPUs (AMD EPYC), summing to 38 s.", "r²SCAN DFPT permittivity and Born charges with their ground state (10 atoms, 98 k-points, further k-points of its own for the field's response): 6 s on 16 vCPUs (AMD EPYC).", "phono3py and FourPhonon, phonon Boltzmann transport with three-phonon scattering and randomly sampled four-phonon processes, after a fit of force constants to given forces (10 atoms, 1,089 three-phonon q-points): 3.9 min on 16 vCPUs (AMD EPYC).", "Together these used 3.2 vCPU-hours."]}}